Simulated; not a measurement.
{"formula": "Ba4O3", "space_group": "P-43m", "property": "infrared spectrum", "method": {"name": "r²SCAN+rVV10, from the harmonic vibrations at Γ and the Born charges, with the response to a field in r²SCAN", "program": "dft", "known_error": "In our tests of r²SCAN on 200 measured infrared and Raman lines of 41 crystals, half of the frequencies were within 1.6% and nine in ten within 7%, soft ones worst, but no intensity was compared with a measurement."}, "notes": ["By symmetry, the optical modes are A1 + E, seen in Raman spectra alone; 3T2, seen in both Raman and infrared spectra; and 2T1, seen in neither.", "Only a few kinds of bond are examined in naming a mode's motion, so it may also stretch others.", "The lines are at their harmonic, transverse frequencies. Stability away from Γ wasn't calculated. Intensities are areas, averaged over directions and for a mole of the formula as it's written. A relative one has the largest as 100, and is null where symmetry forbids the line. Only the main shares of the kinetic energy are given."], "caution": "Some of these results are doubtful; see the notes after them.", "structure": {"cell": {"a": 6.029}, "sites": [["Ba", "4e", 0.2673, 0.2673, 0.2673], ["O", "3c", 0, 0.5, 0.5]], "relaxed_in": "r²SCAN+rVV10", "starting_structure": "a calculated one from the Alexandria database"}, "values": {"infrared_active_lines": 3, "strongest_line_cm-1": 335, "its_intensity_km_per_mol": 2234, "total_intensity_km_per_mol": 4105, "highest_polar_longitudinal_frequency_cm-1": 351, "lines": [{"frequency_cm-1": 76, "symmetry": "T2", "relative_intensity": 0, "raman_active": true, "kinetic_energy": "Ba 96%"}, {"frequency_cm-1": 82, "symmetry": "T1", "relative_intensity": null, "raman_active": false, "kinetic_energy": "Ba 90%"}, {"frequency_cm-1": 118, "symmetry": "A1", "relative_intensity": null, "raman_active": true, "kinetic_energy": "Ba 100%"}, {"frequency_cm-1": 142, "symmetry": "E", "relative_intensity": null, "raman_active": true, "kinetic_energy": "Ba 100%"}, {"frequency_cm-1": 206, "symmetry": "T1", "relative_intensity": null, "raman_active": false, "kinetic_energy": "O 90%", "motion": "stretches Ba–O"}, {"frequency_cm-1": 246, "symmetry": "T2", "relative_intensity": 83, "raman_active": true, "kinetic_energy": "O 90%", "motion": "stretches Ba–O"}, {"frequency_cm-1": 335, "symmetry": "T2", "relative_intensity": 100, "raman_active": true, "kinetic_energy": "O 98%", "motion": "stretches Ba–O"}]}, "ground_state": {"method": "r²SCAN+rVV10", "program": "dft", "energy_above_hull_meV_per_atom": 123, "magnetic_order": "none"}, "notes_on_the_results": {"notes": ["The second strongest line, at 246 cm⁻¹, is 83% as strong as the strongest, so a small error could make them change places.", "The Born charges, as means over directions and each element's atoms, are 1.78 for Ba and −2.37 for O. A line's dipole needn't follow from the mean Born charges, since their principal values run from 0.58 to 2.38 for Ba and from −3.16 to −0.79 for O. A flat surface's strongest phonon polariton, at which the permittivity is −1, lies at 350 cm⁻¹.", "The remaining notes are on the crystal's structure and ground state.", "Another structure of this formula, one from Alexandria in space group R-3m, lies 79 meV per atom below the crystal.", "In r²SCAN+rVV10, a gap as narrow as this crystal's is often half the real one, or less."]}, "run_times": {"this_property": ["r²SCAN+rVV10 finite-difference Γ-point phonons with their ground state (7 atoms, 256 k-points): 28 s on 16 vCPUs (AMD EPYC).", "r²SCAN DFPT permittivity and Born charges with their ground state (7 atoms, 256 k-points, 11×11×11 k-mesh for the density and further k-points of its own for the field's response): 38 s on 16 vCPUs (AMD EPYC).", "Together these used 18 vCPU-minutes."]}}